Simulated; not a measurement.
{"series": "A radical breaks one of a surface atom's bonds (the etchant: H; the surface: Ge(111), with one H on each top Ge atom; the site: 1; the atom's end groups at first: H; the atom that the radical attacks: the reacting one; the kind of bond: one to the solid; the earlier steps' gas: H₂)", "what_changes": "the number of earlier steps on that atom", "about": "These values are gathered from the members' own records, and the series may have further members that aren't given here. A pair of members is compared in the methods that have both. The methods disagree on it if two put it in opposite orders, each by more than any stated margin, and it's otherwise too close to tell if one is within that margin. Signs are counted likewise. A percentage is null where the mean size is within the margin. Agreement between methods doesn't show that they're right.", "quantities": [{"quantity": "the largest rise on the whole way from the reactants to the products, any desorption included, in eV", "methods_and_checks": [{"for": ["0, (*Ge)₃GeH, bond to *Ge (a back bond)"], "about": "Plane-wave PAW DFT on slabs in VASP 6.6.1, with no zero-point terms. A learned potential proposed the structures, r²SCAN+rVV10 converged them, and any other method is a single point on those. For five abstractions of H from silanes and germane by H or Br atoms in the gas, whose measured activation energies are 0.03 to 0.22 eV, r²SCAN+rVV10 and HSE06-D3(BJ) gave no barrier, and CCSD(T) on r²SCAN+rVV10's paths was 67% too low, so all missed our mark. The highest step of one atom's removal didn't predict the measured activation energies of eight whole etches of Si and SiO₂, and missed our mark. Three of those, all by halogens or their atoms, had a stage for which no path to a stable product was found, and the other five were off by 0.8 eV on average (about 80%). These checks, and any counts of repeated searches, are from calculations in our DFT code, another code. The quickest 26 of 28 steps that were searched afresh in both codes had the same sort of outcome, though in one a search found only a part of the path. Their r²SCAN+rVV10 barriers and other energies differed by a mean 0.018 eV (under 2%), and by at most 0.05 eV but for two reaction energies (0.13 and 0.28 eV), whose searches probably found different products. The other 2 weren't compared. RPBE has no dispersion term, so can put a state that dispersion binds, as it does a large adsorbed molecule, far too high. The methods' agreement is therefore also counted without it. A value “on a cluster” is a hybrid's on the slab, corrected to the named method on a cluster that is cut from it, and so isn't independent of that hybrid's."}, {"for": ["1, (*Ge)₂GeH₂, bond to *Ge (a back bond)", "2, (*Ge)GeH₃, bond to *Ge (a back bond)"], "about": "Plane-wave PAW DFT on slabs in VASP 6.6.1, with no zero-point terms. A learned potential proposed the structures, r²SCAN+rVV10 converged them, and any other method is a single point on those. For five abstractions of H from silanes and germane by H or Br atoms in the gas, whose measured activation energies are 0.03 to 0.22 eV, r²SCAN+rVV10 and HSE06-D3(BJ) gave no barrier, and CCSD(T) on r²SCAN+rVV10's paths was 67% too low, so all missed our mark. The highest step of one atom's removal didn't predict the measured activation energies of eight whole etches of Si and SiO₂, and missed our mark. Three of those, all by halogens or their atoms, had a stage for which no path to a stable product was found, and the other five were off by 0.8 eV on average (about 80%). These checks, and any counts of repeated searches, are from calculations in our DFT code, another code. The quickest 26 of 28 steps that were searched afresh in both codes had the same sort of outcome, though in one a search found only a part of the path. Their r²SCAN+rVV10 barriers and other energies differed by a mean 0.018 eV (under 2%), and by at most 0.05 eV but for two reaction energies (0.13 and 0.28 eV), whose searches probably found different products. The other 2 weren't compared. RPBE has no dispersion term, so can put a state that dispersion binds, as it does a large adsorbed molecule, far too high. The methods' agreement is therefore also counted without it."}], "members": [{"member": "0, (*Ge)₃GeH, bond to *Ge (a back bond)", "note": "No saddle was found. Its own record lists a doubt. A search for the etchant's first reaction there has a record of its own. Its path was found by leading the etchant in along one line, and a free one may react elsewhere first.", "r²SCAN+rVV10": 0.0}, {"member": "1, (*Ge)₂GeH₂, bond to *Ge (a back bond)", "note": "No saddle was found. Its own record lists a doubt. A search for the etchant's first reaction there has a record of its own. Its path was found by leading the etchant in along one line, and a free one may react elsewhere first. The last earlier step costs about 1 eV or more in r²SCAN+rVV10, and the values here include the relief of any strain that it left.", "r²SCAN+rVV10": 0.0}, {"member": "2, (*Ge)GeH₃, bond to *Ge (a back bond)", "note": "No saddle was found. Its own record lists a doubt. Earlier steps left its group in a pit, and the value includes the relief of any strain there.", "r²SCAN+rVV10": 0.25, "HSE06-D3(BJ)": 0.36, "rev-vdW-DF2": 0.27, "RPBE": 0.0}]}, {"quantity": "the reaction energy, in eV", "methods_and_checks": [{"for": ["0, (*Ge)₃GeH, bond to *Ge (a back bond)"], "about": "Plane-wave PAW DFT on slabs in VASP 6.6.1, with no zero-point terms. A learned potential proposed the structures, r²SCAN+rVV10 converged them, and any other method is a single point on those. For five abstractions of H from silanes and germane by H or Br atoms in the gas, whose measured activation energies are 0.03 to 0.22 eV, r²SCAN+rVV10 and HSE06-D3(BJ) gave no barrier, and CCSD(T) on r²SCAN+rVV10's paths was 67% too low, so all missed our mark. The highest step of one atom's removal didn't predict the measured activation energies of eight whole etches of Si and SiO₂, and missed our mark. Three of those, all by halogens or their atoms, had a stage for which no path to a stable product was found, and the other five were off by 0.8 eV on average (about 80%). These checks, and any counts of repeated searches, are from calculations in our DFT code, another code. The quickest 26 of 28 steps that were searched afresh in both codes had the same sort of outcome, though in one a search found only a part of the path. Their r²SCAN+rVV10 barriers and other energies differed by a mean 0.018 eV (under 2%), and by at most 0.05 eV but for two reaction energies (0.13 and 0.28 eV), whose searches probably found different products. The other 2 weren't compared. RPBE has no dispersion term, so can put a state that dispersion binds, as it does a large adsorbed molecule, far too high. The methods' agreement is therefore also counted without it. A value “on a cluster” is a hybrid's on the slab, corrected to the named method on a cluster that is cut from it, and so isn't independent of that hybrid's."}, {"for": ["1, (*Ge)₂GeH₂, bond to *Ge (a back bond)", "2, (*Ge)GeH₃, bond to *Ge (a back bond)"], "about": "Plane-wave PAW DFT on slabs in VASP 6.6.1, with no zero-point terms. A learned potential proposed the structures, r²SCAN+rVV10 converged them, and any other method is a single point on those. For five abstractions of H from silanes and germane by H or Br atoms in the gas, whose measured activation energies are 0.03 to 0.22 eV, r²SCAN+rVV10 and HSE06-D3(BJ) gave no barrier, and CCSD(T) on r²SCAN+rVV10's paths was 67% too low, so all missed our mark. The highest step of one atom's removal didn't predict the measured activation energies of eight whole etches of Si and SiO₂, and missed our mark. Three of those, all by halogens or their atoms, had a stage for which no path to a stable product was found, and the other five were off by 0.8 eV on average (about 80%). These checks, and any counts of repeated searches, are from calculations in our DFT code, another code. The quickest 26 of 28 steps that were searched afresh in both codes had the same sort of outcome, though in one a search found only a part of the path. Their r²SCAN+rVV10 barriers and other energies differed by a mean 0.018 eV (under 2%), and by at most 0.05 eV but for two reaction energies (0.13 and 0.28 eV), whose searches probably found different products. The other 2 weren't compared. RPBE has no dispersion term, so can put a state that dispersion binds, as it does a large adsorbed molecule, far too high. The methods' agreement is therefore also counted without it."}], "members": [{"member": "0, (*Ge)₃GeH, bond to *Ge (a back bond)", "note": "Its own record lists a doubt. A search for the etchant's first reaction there has a record of its own.", "r²SCAN+rVV10": -0.83, "HSE06-D3(BJ)": -0.74, "rev-vdW-DF2": -0.98, "RPBE": -0.76, "ωB97M-V on a cluster": -0.83}, {"member": "1, (*Ge)₂GeH₂, bond to *Ge (a back bond)", "note": "Its own record lists a doubt. A search for the etchant's first reaction there has a record of its own. The last earlier step costs about 1 eV or more in r²SCAN+rVV10, and the values here include the relief of any strain that it left.", "r²SCAN+rVV10": -1.33, "HSE06-D3(BJ)": -1.24, "rev-vdW-DF2": -1.48, "RPBE": -1.33}, {"member": "2, (*Ge)GeH₃, bond to *Ge (a back bond)", "note": "Its own record lists a doubt. Earlier steps left its group in a pit, and the value includes the relief of any strain there.", "r²SCAN+rVV10": -1.72, "HSE06-D3(BJ)": -1.52, "rev-vdW-DF2": -1.88, "RPBE": -2.34}], "agreement": {"margin": 0.03, "all methods but RPBE and ωB97M-V on a cluster": {"on_each_member's_sign": {"agree": 3, "disagree": 0}, "on_each_pair's_order": {"agree": 3, "disagree": 0}}, "all methods": {"on_each_member's_sign": {"agree": 3, "disagree": 0}, "on_each_pair's_order": {"agree": 3, "disagree": 0}}, "HSE06-D3(BJ) against r²SCAN+rVV10": {"on_each_member's_sign": {"agree": 3, "disagree": 0}, "on_each_pair's_order": {"agree": 3, "disagree": 0}, "mean_difference": 0.127, "mean_absolute_difference_as_percent_of_the_mean_size": 9.8, "mean_absolute_difference_in_changes_between_members_as_percent_of_their_mean_size": 12.4}, "rev-vdW-DF2 against r²SCAN+rVV10": {"on_each_member's_sign": {"agree": 3, "disagree": 0}, "on_each_pair's_order": {"agree": 3, "disagree": 0}, "mean_difference": -0.153, "mean_absolute_difference_as_percent_of_the_mean_size": 11.9, "mean_absolute_difference_in_changes_between_members_as_percent_of_their_mean_size": 1.1}, "RPBE against r²SCAN+rVV10": {"on_each_member's_sign": {"agree": 3, "disagree": 0}, "on_each_pair's_order": {"agree": 3, "disagree": 0}, "mean_difference": -0.183, "mean_absolute_difference_as_percent_of_the_mean_size": 17.8, "mean_absolute_difference_in_changes_between_members_as_percent_of_their_mean_size": 77.5}}}]}